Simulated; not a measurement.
{"formula": "Ba2In3Sn2", "space_group": "C2/m", "property": "Mössbauer parameters", "of": {"nucleus": "119Sn"}, "method": {"name": "r²SCAN", "program": "dft", "known_error": "In our tests its isomer shifts missed 27 measured ones by 0.12 mm/s on average, and its splittings were typically a quarter off, and too large for tin(II)."}, "notes": ["The parameters are for atoms at rest. Velocities are for the γ ray of 23.87 keV. The splitting has the sign of eQVzz, for the excited level's tabulated quadrupole moment Q of −132 mb (Stone, IAEA, INDC(NDS)-0833, 2021).", "The isomer shift is against CaSnO₃ or SnO₂, from the density at the nucleus by a straight line that is fitted to the measured shifts of 27 sites. How well it ranks similar crystals hasn't been tested.", "Spin–orbit coupling is left out, which can move the gradients at and beside In and Sn. In our tests it moved some heavy elements' by next to nothing, and Bi's in Bi₂Se₃ by over half."], "values": {"sites": {"Sn": {"isomer_shift_mm_per_s": 2.24, "quadrupole_splitting_mm_per_s": 0.81, "Vzz_1e21_V_per_m2": -9.55, "asymmetry": 0.4, "Vzz_axis": "at 58° to its shortest bond (to In)"}}}, "structure": {"cell": {"a": 12.278, "b": 4.906, "c": 7.964, "beta": 109.33}, "sites": [["Ba", "4i", 0.3574, 0, 0.2197], ["In", "2a", 0, 0, 0], ["In", "4i", 0.0984, 0, 0.4265], ["Sn", "4i", 0.3378, 0, 0.7324]], "relaxed_in": "r²SCAN", "starting_structure": "a calculated one from the Alexandria database"}, "ground_state": {"method": "r²SCAN", "program": "dft", "energy_above_hull_meV_per_atom": 65, "magnetic_order": "none"}, "notes_on_the_results": {"notes": ["By Löwdin's projections, Sn's valence shell holds 1.38 s and 2.68 p electrons, of which the p orbital along the axis of Vzz holds 0.98 electrons, and the two across it 0.85 each on average. These counts move charge from anions to cations, so they compare only between sites with like neighbours, and to about 0.03 electron. In our tests an imbalance of under 0.2 electron followed the gradient poorly. In a few test crystals an s electron was worth about +3.6 mm/s of shift, and a p electron −0.4."]}, "run_times": {"this_property": ["r²SCAN single point with electric field gradients, 2 runs (7 atoms): 16 s (864 k-points) and 34 s (1,944 k-points) on 16 vCPUs (AMD EPYC).", "r²SCAN single point (7 atoms, 480 k-points): 14 s on 16 vCPUs (AMD EPYC).", "Together these used 17 vCPU-minutes."]}}